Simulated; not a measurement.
{"material": "amorphous Ge₄₆As₁₈Se₃₆", "family": "selector and phase-change alloys", "design": {"base": "Ge", "second": "Se", "second_percent": 36, "third": "As", "third_percent": 18, "fourth": null, "fourth_percent": 0}, "nominal_atomic_percent": {"As": 18.0, "Ge": 46.0, "Se": 36.0}, "method": "A learned potential (a NEP) cooled 6 melts of about 100 atoms (starting temperature 1200 K) at 0.7 K/ps, under 0.3 GPa, and another, PET-MAD, annealed them. r²SCAN+rVV10 then relaxed each glass's atoms and volume at 0 K. The melts were cooled under a load, which was chosen to bring six trial glasses near their measured densities. So fast a quench leaves more disorder than a real glass has, and the composition may really crystallise or unmix. The cells were relaxed in r²SCAN+rVV10 at one k-point, without spin, first by VASP and then more tightly by our DFT code, which moved a cell's atoms by up to 0.72 Å. The density, the neighbours, the spectrum and HSE06's levels are our DFT code's, of the cells as it left them. The moduli, the formation energy and any dielectric constant are VASP's, of the cells as VASP had left them. A cell counts as relaxed if no force is over 0.15 eV/Å. A learned potential proposes how the ions follow a strain or a field, and directions in which it slides are pinned. That can leave one cell's modulus a fifth too high. The moduli are Voigt's averages, an upper bound. Neighbours are counted within 0.4 Å of the sum of their covalent radii but not across four-membered rings, and their means are over the atoms. The mean bond length averages each kind of bond's median. The formation energy is from the elements' crystals and molecules, whose runs had their own cutoff and k-meshes, with no correction. The electrons' responses are plain r²SCAN's. The spectrum is our DFT code's, of independent electrons on a 2×2×2 mesh, with the empty bands raised by HSE06's shift. Tauc's line is fitted where α is 100,000 to 400,000 per cm. The index is at 1550 nm, from that spectrum alone. The index leaves out the defects' absorption, below the Tauc gap or under 0.25 eV in r²SCAN. From that cut up to the foot of the range of Tauc's fit, or to 0.2 eV above the cut if that is higher, ε₂ is capped by a curve of Tauc's form, (1 − cut/E)², which is scaled to meet the spectrum there, so that ε₂ falls to zero with no step. That shape is a choice. The index's standard error holds the cut and the cap still. A nearly gapless cell's index can be a fifth from the others'. In plain r²SCAN the mean gap of the cells is 0.46 eV at Γ, but 0.30 eV on the spectrum's mesh, so a gap at Γ can overstate a cell's band gap.", "check_against_measurements": {"summary": "Against measurements on chalcogenide films and glasses, this method's mean error, and its root-mean-square error in a change, were: density 3% low and 4% (32 cases, and 1 with no value); Young's modulus 14% low and 20% (32 cases); index 7% high and 11% (18 cases); dielectric constant κ 4% high and 24% (8 cases, and 2 with no value); Tauc gap 22% low and 29% (27 cases). Over amorphous materials of all sorts, they were 1% high and 2% for 50 bond lengths, and 1% high and 13% for 53 coordination numbers. Between like materials the Tauc gap did no better than predicting no change. There were too few cases to judge dielectric constant κ. No formation energy or thermal conductivity was compared. The check didn't have the cap on the spectrum, or our DFT code's relaxation, spectra and levels, so the errors with those are untested.", "properties": {"density": {"bar": "met", "least_change_taken_as_resolved": "10%"}, "Young's modulus": {"bar": "missed, with an error in a change of 20%, against a bar of 13% and 44% for predicting no change", "least_change_taken_as_resolved": "22%"}, "refractive index": {"bar": "missed, with an error in a change of 11%, against a bar of 3.5% and 22% for predicting no change", "least_change_taken_as_resolved": "13%"}, "mean bond length": {"bar": "missed, with an error in a change of 2.7% among films, against a bar of 2% and 22% for predicting no change", "least_change_taken_as_resolved": "4%"}, "mean coordination number": {"bar": "missed, with an error in a change of 13% (15% among films), against a bar of 10% and 69% for predicting no change", "least_change_taken_as_resolved": "17%"}}, "failed": {"Tauc gap, between like materials": "an error in a change of 29%, against a bar of 9% and 24% for predicting no change"}}, "density_g_per_cm3": {"mean": 4.79, "standard_error": 0.036, "cells": 6}, "youngs_modulus_gpa": null, "refractive_index": null, "static_dielectric_constant": {"mean": 19.5, "standard_error": 2.15, "cells": 2}, "tauc_gap_ev": {"mean": 0.679, "standard_error": 0.074, "cells": 6}, "mean_coordination": {"mean": 3.103, "standard_error": 0.017, "cells": 6}, "mean_bond_length_angstrom": {"mean": 2.456, "standard_error": 0.004, "cells": 6}, "formation_energy_ev_per_atom": {"mean": -0.044, "standard_error": 0.002, "cells": 6}, "reuss_lower_bound_on_youngs_modulus_gpa": null, "neighbours": {"As": {"As": {"number": 0.889, "median_distance_angstrom": 2.462}, "Ge": {"number": 2.074, "median_distance_angstrom": 2.482}, "Se": {"number": 0.194, "median_distance_angstrom": 2.415}}, "Ge": {"As": {"number": 0.812, "median_distance_angstrom": 2.482}, "Ge": {"number": 1.261, "median_distance_angstrom": 2.517}, "Se": {"number": 1.681, "median_distance_angstrom": 2.422}}, "Se": {"As": {"number": 0.097, "median_distance_angstrom": 2.415}, "Ge": {"number": 2.148, "median_distance_angstrom": 2.422}}}, "spectrum": {"note": "Near and below the gap it includes the defect states that so fast a quench leaves. There one cell's transition can dominate, and so coarse a mesh can exaggerate it.", "photon_energy_ev": [0.2, 0.7, 1.2, 1.7, 2.2, 2.7, 3.2, 3.7], "epsilon_2": [0.0, 2.197, 4.181, 6.469, 8.179, 9.735, 11.006, 12.028]}, "each_cells_hse06_gap_between_levels_at_gamma_ev": [0.502, 0.584, 0.619, 0.87, 0.878, 0.798], "hse06_shift_of_the_spectrum_ev": 0.329, "each_cells_refractive_index": [3.673, null, 3.989, 3.533, 3.713, 3.724], "notes_on_the_results": {"why_null": "Values of refractive_index and each_cells_refractive_index that aren't known to be sound are left out. Values of youngs_modulus_gpa and reuss_lower_bound_on_youngs_modulus_gpa that aren't known to be sound are left out.", "remarks": ["Cell 1 gave no response to a field. As VASP had left it, its ε∞ was very uneven or far too large, as a level in the gap can make it, and is left out.", "Cell 2 gave no response to a field. As VASP had left it, its gap in r²SCAN is under 0.25 eV on the spectrum's finer mesh, which is too narrow for a finite field, and its response is left out.", "HSE06's highest filled and lowest empty levels at Γ may be a defect's.", "HSE06's shift is how much further apart it puts the six levels on each side of the gap, on average, than r²SCAN does.", "Tauc's line is fitted to the cells' mean r²SCAN spectrum of independent electrons, raised by HSE06's shift, where α is 100,000 to 400,000 cm⁻¹.", "The cells that have a spectrum have a mean density of 4.790 g/cm³."]}, "run_times": ["melt and quench on a learned NEP in LAMMPS, and an anneal on PET-MAD-S 1.6, 6 runs (100 atoms): 940 to 1,323 s each on 4 vCPUs (AMD EPYC, Intel Xeon).", "r²SCAN+rVV10 relaxation in our DFT code, 6 runs (100 atoms): 59 to 271 s each on 8 vCPUs (AMD EPYC).", "r²SCAN optical spectrum and HSE06 levels in our DFT code, 6 runs (100 atoms): 115 to 226 s each on 16 vCPUs (AMD EPYC, Intel Xeon)."]}